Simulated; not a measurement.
{"formula": "Ca6Co3ScO12", "space_group": "C2", "property": "lattice thermal conductivity", "of": {"temperature_K": 300}, "method": {"name": "harmonic phonons by finite displacements in r²SCAN+U", "program": "Our DFT code for the forces and phonopy 4.13 for the interpolation, with our own scripts for the force constants and sums", "known_error": "In our tests of r²SCAN, 11 of 136 crystals with a measured structure had an imaginary mode, and in 7 crystals whose lowest mode was at 20i to 73i cm⁻¹, VASP's lay within 9 cm⁻¹ of it."}, "notes": ["Wavevectors q are in the reciprocal axes of the conventional cell.", "The remaining notes are on the crystal's structure and ground state.", "In our tests on oxides, the gap in r²SCAN with a U missed measured ones by 0.5 eV on average, and was about as often too wide as too narrow.", "r²SCAN+U can choose the wrong magnetic order, or give one to a crystal that really has none.", "With a U, an order of the d orbitals can distort a crystal far more than it really does."], "caution": "Some of these results are doubtful; see the notes after them.", "structure": {"cell": {"a": 8.721, "b": 9.086, "c": 6.317, "beta": 93.45}, "sites": [["Ca", "2a", 0, 0, 0], ["Ca", "2b", 0, 0.7608, 0.5], ["Ca", "4c", 0.1817, 0.4484, 0.6335], ["Ca", "4c", 0.1831, 0.3184, 0.1308], ["Co", "2a", 0, 0.6377, 0], ["Co", "4c", 0.2482, 0.6312, 0.2496], ["Sc", "2b", 0, 0.1312, 0.5], ["O", "4c", 0.0611, 0.2318, 0.7944], ["O", "4c", 0.0612, 0.5308, 0.2919], ["O", "4c", 0.1239, 0.7959, 0.1597], ["O", "4c", 0.1262, 0.9646, 0.6631], ["O", "4c", 0.2194, 0.5678, 0.9614], ["O", "4c", 0.2271, 0.1971, 0.4596]], "relaxed_in": "r²SCAN+U (U = 2.3 eV on Co)", "starting_structure": "a calculated one from the Materials Project"}, "values": {"conductivity_W_per_m_K": null}, "ground_state": {"method": "r²SCAN+U", "program": "our DFT code", "energy_above_hull_meV_per_atom": 17, "magnetic_order": "antiferromagnetic", "kind_of_order_is_decided_in_this_method": false}, "notes_on_the_results": {"notes": ["No conductivity was calculated, since the Boltzmann equation needs every phonon to be real.", "There are imaginary modes at 3 of the 6 wavevectors that were calculated. The lowest calculated mode is 105i cm⁻¹ at the zone-boundary point q = (1, 0, 0). It has 52% of its kinetic energy on O, 36% on Co and 12% on Ca. O moves furthest. So the crystal would distort at 0 K, unless zero-point motion prevents it. Heat can make such a structure stable, which harmonic phonons can't show.", "Its d or f orbitals are ordered, and how its modes split depends on which of their states the search found.", "The remaining notes are on the crystal's structure and ground state.", "The crystal's relaxation began in space group R32 with 22 atoms in the primitive cell, and didn't keep that symmetry."]}, "run_times": {"this_property": ["Our DFT code, r²SCAN+U single point, 304 runs (spin-polarised): from 95 s (44 atoms, 64 k-points) to 16 min (88 atoms, 32 k-points) on 16 vCPUs, summing to 24 h.", "Our DFT code, PBEsol+U single point, 3 runs (44 atoms, spin-polarised): from 29 s (24 k-points) to 84 s (72 k-points) on 16 vCPUs (AMD EPYC), summing to 2.5 min.", "Our DFT code, PBEsol+U search for the lowest filling of the orbitals (44 atoms, 6 k-points, spin-polarised, light settings): 6.2 min on 4 vCPUs (AMD EPYC).", "Our DFT code, PBEsol+U relaxation (44 atoms, 24 k-points, spin-polarised, 6 steps): 72 s on 16 vCPUs (AMD EPYC).", "Our DFT code, PBEsol+U single point with band energies, 2 runs (44 atoms, 72 k-points, spin-polarised): 98 s (bands at 20 k-points) and 3.0 min (bands at 56 k-points) on 16 vCPUs (AMD EPYC).", "Our DFT code, PBEsol+U DFPT permittivity and Born charges with their ground state (44 atoms, 54 k-points, 96-point k-mesh for the field's response in a reduced basis, spin-polarised): 12 min on 32 vCPUs (AMD EPYC).", "phonopy, phonon spectrum and thermal properties from given force constants (22 atoms): 8 s on 4 vCPUs (AMD EPYC).", "phonopy, phonon density of states from given force constants (22 atoms): 4 s on 4 vCPUs (AMD EPYC).", "Together these used 398 vCPU-hours."]}}